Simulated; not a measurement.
{"formula": "U3O7F", "space_group": "Amm2", "property": "band gap", "method": {"name": "HSE06, without phonons or spin–orbit coupling", "program": "dft", "known_error": "We have no test on such magnets, and in our tests on four magnetic dioxides of actinides HSE06 missed the measured gap by 0.3 eV on average."}, "notes": ["Whether the gap is direct is judged in the zone of the magnetic cell, which is twice as large as the crystal's primitive cell and folds its bands.", "Spin–orbit coupling, which is left out, splits a partly filled f shell, and may change this gap markedly.", "The remaining notes are on the crystal's structure and ground state.", "The ground state's moments on uranium are the spins alone, without the orbital moments that spin–orbit coupling brings. The real moments on uranium, and their order, may be quite different, or they may vanish.", "An order of f orbitals can distort a crystal far more here than it really does.", "r²SCAN+U can choose the wrong magnetic order, or give one to a crystal that really has none."], "values": {"band_gap_eV": 3.09, "gap_type": "direct", "least_direct_gap_eV": 3.09, "band_gap_with_spin_orbit_eV": null, "sizes_of_the_largest_moments_within_atomic_spheres_μB": {"U": 0.87}}, "structure": {"cell": {"a": 4.143, "b": 11.935, "c": 6.958}, "sites": [["U", "2a", 0, 0, 0], ["U", "4d", 0, 0.1941, 0.4978], ["O", "2b", 0.5, 0, 0.9992], ["O", "4d", 0, 0.1427, 0.1982], ["O", "4d", 0, 0.1513, 0.8199], ["O", "4e", 0.5, 0.1918, 0.5022], ["F", "2a", 0, 0, 0.5253]], "relaxed_in": "r²SCAN+U (U = 1 eV on uranium)", "starting_structure": "a calculated one, made by putting other elements into a structure from the Materials Project or the Crystallography Open Database and relaxing it with the learned potential PET-OMat"}, "ground_state": {"method": "r²SCAN+U", "program": "dft", "energy_above_hull_meV_per_atom": 0, "band_gap_eV": 1.71, "band_gap_with_spin_orbit_eV": 1.47, "magnetic_order": "antiferromagnetic"}, "notes_on_the_results": {"notes": ["HSE06 with spin–orbit coupling isn't set up here for magnets. The change that the coupling makes in r²SCAN+U would leave a gap of 2.85 eV, but what it does to this partly filled shell there needn't hold in HSE06.", "The remaining notes are on the crystal's structure and ground state.", "The crystal's relaxation began in space group Cmmm with 11 atoms in the primitive cell, and didn't keep that symmetry."]}, "run_times": {"this_property": ["HSE06 single point with band energies, 2 runs (22 atoms, 3×3×3 k-mesh, bands at 5 k-points, spin-polarised): 8.5 to 9.7 min each on 16 vCPUs (Intel Xeon).", "PBEsol+U single point, 2 runs (22 atoms, 12 k-points, spin-polarised): 21 to 33 s each on 4 vCPUs (AMD EPYC 9R45).", "PBEsol+U search for the lowest filling of the orbitals (22 atoms, 12 k-points, spin-polarised, light settings): 1.9 min on 4 vCPUs (Intel Xeon 6975P-C).", "Together these used 5.0 vCPU-hours."]}}